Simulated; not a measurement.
{"formula": "SrCo2AsN", "space_group": "Cmcm", "property": "relaxed structure and formation energy", "method": {"name": "r²SCAN", "program": "dft", "known_error": "On magnetic metals in our tests, it missed measured formation enthalpies by 0.08 eV per atom and volumes by 2% on average. Its competing phases and elements may have used any of our builds. Put on one zero, their energies agreed within 0.13 meV per atom in nine of ten, but about one magnetic run in fifty ended in another state."}, "notes": ["A learned potential took the relaxation's first steps, and DFT finished it. No distortion of lower symmetry was looked for, except any that an order of spins or orbitals brings, so the crystal may be unstable against one.", "The hull is built from a list of measured and predicted phases of these elements, in the same method. Most of those were relaxed by a learned potential and then loosely by DFT, which in a few left the potential's cell as it was.", "In our tests the cohesive energies of 22 transition metals missed by 0.4 eV per atom on average, and a compound carries its elements' errors in proportion.", "The states at the Fermi level are averaged over about 0.1 eV.", "Our list of phases has no other structure of this formula, so none was compared.", "r²SCAN can give a metal moments that are too large, or that the real one lacks, and can choose the wrong order.", "r²SCAN puts the magnetic metals Cr, Fe and Co too low in energy beside many of their compounds, so this crystal's energy above the hull may be too high."], "structure": {"cell": {"a": 3.875, "b": 11.039, "c": 6.92}, "sites": [["Sr", "4c", 0, 0.4526, 0.25], ["Co", "8f", 0, 0.1582, 0.0539], ["As", "4c", 0, 0.7298, 0.25], ["N", "4a", 0, 0, 0]], "relaxed_in": "r²SCAN", "before_relaxation": {"source": "a calculated one from the Alexandria database", "space_group": "Cmcm", "cell": {"a": 3.911, "b": 10.948, "c": 6.834}, "sites": [["Sr", "4c", 0, 0.4505, 0.25], ["Co", "8f", 0, 0.1563, 0.0563], ["As", "4c", 0, 0.7283, 0.25], ["N", "4a", 0, 0, 0]]}}, "values": {"formation_energy_eV_per_atom": -0.494, "energy_above_hull_meV_per_atom": 36, "cohesive_energy_eV_per_atom": 4.28, "band_gap_eV": 0.0, "states_at_fermi_level_per_eV_per_atom": 0.5, "unenhanced_sommerfeld_coefficient_mJ_per_K2_per_mol_of_atoms": 1.17, "density_g_per_cm3": 6.61, "volume_Å3_per_atom": 14.8, "magnetic_order": "antiferromagnetic", "kind_of_order_is_decided_in_this_method": true, "net_moment_μB_per_formula_unit": 0.0, "dimensions_of_bonding": 3, "is_polar": false, "nearest_neighbours_Å": {"Co–N": 1.79, "Co–As": 2.44, "Sr–N": 2.65}, "neighbours": {"Sr": "4 N at 2.65 Å, 3 As (1 at 3.06 and 2 at 3.13 Å) and 4 Co at 3.11 Å [2 more As at 4.00 Å]", "Co": "1 N at 1.79 Å, 3 As (1 at 2.44 and 2 at 2.49 Å) and 1 Co at 2.71 Å [CoNAs₃ tetrahedron, angles 102 to 115°]", "As": "6 Co (2 at 2.44 and 4 at 2.49 Å) and 3 Sr (1 at 3.06 and 2 at 3.13 Å)", "N": "2 Co at 1.79 Å (180° apart) and 4 Sr at 2.65 Å"}, "shortest_distances_of_other_pairs_Å": {"Sr–Sr": 3.61}, "lowest_mixture_of_other_formulas": [{"formula": "Sr2Co2As2N", "space_group": "C2/m", "share_of_atoms": 0.7, "formation_energy_eV_per_atom": -0.755, "structure_is_from": "Alexandria"}, {"formula": "Co", "share_of_atoms": 0.2}, {"formula": "N2", "space_group": "Pa-3", "share_of_atoms": 0.1, "formation_energy_eV_per_atom": -0.016, "structure_is_from": "the Materials Project"}], "energy_above_that_mixture_meV_per_atom": 36}, "notes_on_the_results": {"notes": ["Through its 3 As and 4 N, Sr shares faces with 2 Sr, edges with 2 Sr and 10 Co, and corners with 8 Sr and 6 Co. Through its 3 As and 1 N, Co shares edges with 5 Sr and 3 Co, and corners with 3 Sr and 10 Co (Co–N/As–Co 102 to 180°).", "The formation energy is relative to fcc Sr (ferromagnetic in r²SCAN, unlike the real metal; the moments lower that metal by about 8 meV per Sr atom), ferromagnetic fcc Co (lower in r²SCAN than its usual form), black As (not its usual form) and N₂ molecules.", "The relaxed crystal is itself among the listed phases, one from Alexandria."]}, "run_times": {"relaxation_and_ground_state": ["The learned potential PET-OMat, first guess at the structure, which DFT may not use (10 atoms): 10 s on 4 vCPUs (AMD EPYC).", "r²SCAN single point, 11 runs (10 atoms): from 14 s (72 k-points, spin-polarised) to 46 s (288 k-points, spin-polarised, light settings) on 4 vCPUs, summing to 5.8 min.", "r²SCAN single point, 20 runs (spin-polarised): from 9 s (10 atoms, 300 k-points, light settings) to 56 s (20 atoms, 400 k-points) on 16 vCPUs, summing to 6.6 min.", "r²SCAN relaxation, 7 runs (spin-polarised): from 18 s (10 atoms, 300 k-points, 6 steps) to 46 s (20 atoms, 150 k-points, 8 steps) on 16 vCPUs (AMD EPYC), summing to 3.5 min.", "r²SCAN single point with band energies (20 atoms, 400 k-points, bands at 150 k-points, spin-polarised): 67 s on 16 vCPUs (AMD EPYC).", "Together these used 3.4 vCPU-hours."]}}